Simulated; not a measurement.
{"formula": "Ba2ReF8", "space_group": "C2/m", "property": "effective masses", "method": {"name": "r²SCAN without spin–orbit coupling or phonons, as the bare bands' conductivity masses, averaged over each edge's carriers at 300 K", "program": "The DFT code and BoltzTraP2 26.3.1"}, "notes": ["A carrier's mass is the harmonic mean over directions.", "The distance to the next band is the least at one k-point, among the states within 0.1 eV of the edge.", "Spin–orbit coupling on its heavy atoms can change the masses markedly.", "The moments are held in their order, which a real crystal may have lost at 300 K. Another order, even of nearly the same energy, can halve or double a heavy mass.", "Values are capped at 50 mₑ. A heavier mass is only rough, and the interpolation's noise can make it far too light.", "The remaining notes are on the crystal's structure and ground state.", "With spin–orbit coupling a gap in r²SCAN is usually too narrow, so it needn't be nearer the real one than the gap without.", "The magnetic orders were compared without spin–orbit coupling, which is strong on Re, and can change which is lowest.", "r²SCAN can choose the wrong magnetic order, or give one to a crystal that really has none."], "caution": "Some of these results are doubtful; see the notes after them.", "structure": {"cell": {"a": 10.742, "b": 8.02, "c": 4.936, "beta": 109.29}, "sites": [["Ba", "4i", 0.3359, 0, 0.6398], ["Re", "2a", 0, 0, 0], ["F", "4i", 0.1135, 0, 0.7647], ["F", "4i", 0.4116, 0, 0.1927], ["F", "8j", 0.1198, 0.1691, 0.2419]], "relaxed_in": "r²SCAN", "starting_structure": "a calculated one from the Alexandria database"}, "values": {"electron_mass_mₑ": "over 50", "electron_masses_by_direction_mₑ": {"at 24° from [101]": "over 50", "along b": "over 50", "at 18° from [10−1]": "over 50"}, "electron_density_of_states_mass_mₑ": 26, "effective_density_of_conduction_states_at_300_K_per_cm3": 3.4e+21, "distance_to_the_next_conduction_band_of_its_spin_eV": 0.21, "hole_mass_mₑ": "over 50", "hole_masses_by_direction_mₑ": {"at 20° from [101]": "over 50", "along b": "over 50", "at 22° from [10−1]": "over 50"}, "hole_density_of_states_mass_mₑ": 27, "effective_density_of_valence_states_at_300_K_per_cm3": 3.6e+21, "distance_to_the_next_valence_band_of_its_spin_eV": 0.04}, "ground_state": {"method": "r²SCAN", "program": "dft", "energy_above_hull_meV_per_atom": 43, "magnetic_order": "antiferromagnetic"}, "notes_on_the_results": {"notes": ["Electrons: 240 mₑ at 24° from [101], 500 along b and over 100000 at 18° from [10−1], with a harmonic mean of 490. Their density-of-states mass, with all bands and valleys, is 26.4 mₑ. At the edge's own wavevector, the next band of its spin lies 0.21 eV higher. Among the states within 0.1 eV of the edge, that vertical distance is no smaller.", "Holes: 280 mₑ at 20° from [101], 340 along b and 1200 at 22° from [10−1], with a harmonic mean of 410. Their density-of-states mass, with all bands and valleys, is 27.2 mₑ. At the edge's own wavevector, the next band of its spin lies 0.05 eV lower. Among the states within 0.1 eV of the edge, that vertical distance falls to about 0.04 eV.", "The magnetic cell is twice as large as the crystal's primitive cell. That folds the bands, so the next band can be the same one, brought from another wavevector.", "The remaining notes are on the crystal's structure and ground state.", "Without a U, the gap in r²SCAN of a compound with moments on an open d shell can be several times too narrow."], "on_the_method": {"known_error": "We have no test on magnets or on bands as narrow as its electrons' and holes', whose masses depend strongly on the functional, and whose real carriers often hop as small polarons."}}, "run_times": {"this_property": ["r²SCAN single point with band energies, 5 runs (22 atoms, 128 k-points, spin-polarised): from 28 s (bands at 1 k-point) to 2.3 min (bands at 320 k-points) on 16 vCPUs (Intel Xeon), summing to 5.8 min.", "BoltzTraP2, band interpolation and Boltzmann transport (22 atoms, 12 bands, 44 irreducible k-points): 7 s on 4 vCPUs (Intel Xeon).", "Together these used 94 vCPU-minutes."]}}